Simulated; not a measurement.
{"film": "amorphous In–Ga–Zn oxide (In:Ga:Zn = 3:2:1)", "defect": "a proton", "series": "Protons in whole cells of amorphous In–Ga–Zn oxides, from film to film", "method": "Plane-wave PAW DFT in our DFT code, at the one k-point (¼, ¼, ¼) and at the film's own fixed lattice. r²SCAN found the structures, with the middle of a smooth cutoff at 330 eV in the searches and then at 540 eV. HSE06, DD-PBE0 and HISS are single points at those structures, at 510 eV. DD-PBE0 has 1/ε∞ = 0.267 of exact exchange, by the film's calculated ε∞, and HISS is a double range-separated hybrid. An even number of electrons was relaxed without spin, and then tested for a lower magnetic state in r²SCAN, but not in the hybrids. \"HSE06, relaxed\" has each structure converged again in HSE06. The search alone was at the k-point (½, ½, ½). A site is named by the metals about its O in the perfect film. The proton was relaxed from three starts on every O, and from more on the lower ones, with no anneal of the film. The hydride was relaxed in holes throughout the cell, and again about the lowest. A minimum or a hop wasn't kept if its atoms that move over 0.5 Å are 20 or more, and form a chain across the cell, and so join their own images. A glass can relax for good when it's disturbed. So at low or limiting minima the defect was undone and the film relaxed, and any gain of over 0.05 eV was added back there, and at each minimum that is nearer to that film than to the first. That test can miss a gain, so a low site may still owe some of its depth to one. It can also find a gain that a form hadn't taken, which puts that form too high. At −1, H was also searched throughout the cell as a hydroxyl beside two electrons that metals trap, mostly by drawing two metals together as the O between them made way. That search was at (¼, ¼, ¼), and passed over any form whose undoing left the glass itself lower. Each such form has its own correction for images. It had no hops, so how fast it arises is unknown. The table's energies are r²SCAN single points at 540 eV on the search's structures. An O's lowest minimum may also be one that the search for hops came upon, and the low sites were searched hardest. The cell's lowest were relaxed again at 540 eV. A linear fit of ours, of the hybrids' energies to interatomic distances, then picked any further minima of charge +1 that a hybrid might put under the lowest, and up to three of those were converged too. One was passed over if it lay in another relaxed film, or if its own or a neighbour's undoing showed a gain in r²SCAN, or by that fit one of over half its depth in a hybrid. No value is the fit's. A formation energy has the Fermi level at the same method's conduction edge, with the atoms at rest, counts O from ½O₂ and H from ½H₂, and has Kumagai and Oba's correction for a charge's images, as the mean over the cell's converged structures at that charge. The level is the Fermi level at which the lowest forms that were found at the two charges tie, wherever they lie in the cell. It's counted from that edge, so one in the gap is negative. Lengths, charges and harmonic wavenumbers are r²SCAN's. In, Ga and Zn count as bonded to O within 2.65, 2.35 and 2.5 Å, and to H within 2.45, 2.2 and 2.25. A bond to O is broken or made if it passes that by 0.15 Å on both sides.", "film's_making": "The film is modelled by 8 cubic, periodic and stoichiometric cells of 174 atoms, with no surface and no hydrogen of their own. A learned potential cooled each from a melt, at 10 K/ps from 1,900 to 700 K, at no pressure. r²SCAN relaxed the cells to zero pressure, though a cube keeps a shear stress of about 1 GPa, and aged them: it put a vacancy (neutral, and +2) or a proton at each O, or a hydride beside each metal atom, relaxed, undid that and relaxed again, and kept any form that was over 0.04 eV lower with no O–O or metal–metal bond. A wider search can still find lower ones. A sputtered or ALD film isn't made so, and its structure may differ.", "known_errors": "In six cells of different compositions, r²SCAN's search for the proton went on with more starts at every O and about 70% more hops, which lowered the lowest site in one, by 0.06 eV. An anneal by a learned potential, of 32 ps at up to 900 K, then led to a deeper site in two, by 0.12 and 0.18 eV (9 and 15% of the long-range barrier), or in all six, by up to 0.5, if changes that span the cell count. None of those cells was of lowered density. Some of a site's depth in a hybrid may be a gain of the film's that r²SCAN lacks. The remaining tests were of defects at single sites in such films. Forms in five compositions were relaxed again in cells eight times as large, in r²SCAN at the lower cutoff and with no new search. Some bare vacancies then gave their electrons to the band, and fell by 0.4 to 1.5 eV (30% of r²SCAN's gap or more), so the small cell can hold forms that a film wouldn't. They were all three neutral ones whose filled level lay within 0.3 eV of the conduction edge, three of 13 from there to 0.7, and seven of nine at +1 within 0.6, but none of 13 deeper forms. With electrons kept at the defect, 39 levels moved by 0.05 eV (root mean square; 4% of that gap), and 81 formation energies by 0.06, but 20 others, in which more than five atoms move over 0.5 Å, by 0.18 (15%). At the same structures, 16 r²SCAN levels differed in VASP by 0.04 eV, and 40 formation energies by 0.07 (root mean squares; 3 and 5% of the gap). From each method's conduction edge, 29 levels lay on average 0.57 eV higher in r²SCAN than in the RPA with G₀W₀'s edge, and 0.40 higher in HSE06 (19 and 14% of G₀W₀'s gap). DD-PBE0's and HISS's differed from the RPA's by 2 and 5% of it (root mean squares), though their gaps are 17% wider. Those tests were made before the hydroxyl was searched at −1. With about twice the starts its energy stayed within 0.05 eV at 17 of 24 sites, fell at six, by up to 0.3 eV (about 25% of r²SCAN's gap), and rose at one, by 0.4. A site then also starts from the whole cell's other minima, which lowered about one in eight, by a median of 0.3 eV and up to 1.2. Others may be missed by as much. In cells eight times as large, 20 forms with two electrons trapped beside one H were relaxed again too. Five of the nine whose filled level lay over r²SCAN's conduction edge or within 0.3 eV of it gave them to the band, but none of 11 deeper ones. With their electrons kept, their levels moved by 0.05 eV (root mean square; 3% of r²SCAN's gap). With the hydroxyl, 13 r²SCAN levels differed in VASP by 0.02 eV (2% of the gap), and 11 lay on average 0.57 eV over the RPA's, HSE06's 0.36 over, DD-PBE0's 0.04 under and HISS's 0.06 over (19, 12, 1 and 2% of G₀W₀'s gap). The correction for images puts its whole charge at the H, which by a model of two point charges lowers its level by about 0.02 eV.", "lab_check": "We found no measured thermodynamic level or formation energy of this defect in an amorphous film, so those and their trends with composition are unchecked. r²SCAN and HSE06 make H a shallow donor in crystalline ZnO, In₂O₃ and β-Ga₂O₃, as H or muonium is observed to be, while DD-PBE0 and HISS put its (+1/−1) level 0.3 eV under β-Ga₂O₃'s conduction edge. In dense amorphous InGaZnO₄ each method makes the lowest H⁺ stabler than the lowest H⁻ up to the conduction edge, in all eight cells, and in HSE06 no neutral atom was stable at any of 58 sites, as measured carriers and muons imply. A hydroxyl beside two trapped electrons, which was searched after that check, is stabler than the cell's lowest H⁺ at the edge in one of them in DD-PBE0 and HISS, and in none in r²SCAN or HSE06. With no bar set, H⁻'s filled level there (at the 50 or so sites where it stood out from the valence band) was on average 27% shallower in HSE06 than a measured state that grows with H but may be OH's, and 3 to 6% deeper in HISS and DD-PBE0. Five of hydrogen's harmonic wavenumbers in crystalline ZnO and In₂O₃ were 5.3% from measured ones in r²SCAN (root mean square, with the stretches' anharmonicity taken out), which just misses our bar of 5%. HSE06's gap of amorphous InGaZnO₄ is 21% under measured ones, and DD-PBE0's and HISS's are 8 to 9% over.", "cell": {"name": "cell 8", "atoms": "In36 Ga24 Zn12 O102", "side_Å": 13.08, "film's_density_g/cm³": 6.15, "defects_per_cm³": "4e+20"}, "table_in_r²SCAN": {"columns": "the O and its metals; and at its lowest minimum, H's distances to that O and to the next in Å, the furthest move of an atom of the film in Å, and the energy. Energies are in eV, over the table's lowest.", "rows": ["72 In4 0.992 1.72 1.3 0.42", "73 Ga2Zn 0.974 2.33 0.2 0.94", "74 In3Ga 1.002 1.66 0.7 1.48", "75 InGa2 0.974 2.05 0.7 1.08", "76 InGa2 0.992 1.96 0.5 0.94", "77 In3Zn 0.978 2.19 2.2 0.13", "78 InGa2 0.974 2.23 0.9 1.12", "79 In3 0.988 1.90 0.8 0.78", "80 InGa2Zn 0.987 1.79 1.0 1.12", "81 In3Ga 0.973 2.23 0.6 0.87", "82 In3 0.989 1.73 1.9 0.24", "83 InZn2 0.966 2.54 0.3 0.29", "84 In2GaZn 0.996 1.59 1.3 0.44", "85 In4 1.006 1.69 0.4 0.95", "86 In3 0.981 2.03 0.3 0.41", "88 GaZn2 1.009 1.57 0.4 0.39", "89 In2Ga2 1.032 1.51 0.5 0.78", "90 In3 0.977 2.12 0.4 0.48", "91 InGa2 0.984 2.00 1.0 0.76", "92 InGaZn2 1.062 1.43 0.6 1.07", "93 InGa2 0.967 2.00 0.7 0.41", "94 Ga2Zn 0.978 1.76 0.6 0.21", "95 In3 0.980 2.02 0.3 0.46", "96 In2GaZn 1.001 1.86 0.6 0.78", "97 In2Ga2 0.982 1.84 0.5 1.12", "98 InGaZn 1.027 1.55 0.7 0.75", "99 InGa2 1.009 1.69 0.6 0.74", "100 In3Ga 0.976 2.37 0.9 1.30", "101 InGa2Zn 1.032 1.45 0.5 0.24", "102 In3Ga 0.975 1.95 0.4 0.46", "103 In4 0.976 2.21 0.5 0.93", "104 In3 0.996 1.70 1.7 0.25", "105 Ga2Zn 0.989 2.15 0.5 1.23", "106 InGaZn 1.013 1.67 0.5 0.47", "107 InGaZn2 0.984 1.90 0.3 1.42", "108 In2Ga 0.987 1.90 0.5 0.96", "109 In2GaZn 1.000 1.67 0.5 0.34", "110 InGa2 0.988 1.99 0.4 0.66", "111 In4 0.972 2.05 0.3 0.63", "112 In4 0.998 1.76 0.7 0.51", "113 In3Zn 0.971 2.37 0.8 0.72", "114 In2Ga 1.001 1.58 1.4 0.28", "115 InGaZn 0.971 2.25 0.3 0.59", "116 In3Ga 0.967 2.48 0.8 1.45", "117 InGaZn2 0.985 1.75 0.5 1.43", "118 GaZn2 0.996 1.80 0.4 0.30", "119 In2GaZn 0.996 1.70 0.3 1.69", "120 In3Ga 0.981 1.86 0.7 0.73", "121 Ga2Zn2 0.979 2.09 0.8 0.88", "122 In2Ga 0.978 2.20 0.3 0.63", "123 InGa2 0.974 1.91 1.0 0.31", "124 In2Ga 0.983 2.00 0.8 0.57", "125 In3Zn 0.993 1.70 0.4 1.07", "126 InGa2 0.978 2.15 0.5 0.93", "127 In3 0.967 2.92 0.8 0.39", "128 In4 0.983 2.02 1.4 0.86", "129 In3Zn 0.970 2.45 1.3 0.53", "130 InGaZn 0.973 2.16 0.6 0.38", "131 In2Zn 0.997 1.68 0.6 0.69", "132 In2Ga 0.980 2.03 0.2 0.75", "133 InGa2 1.004 1.61 0.6 0.73", "134 In2Ga 0.994 1.78 0.6 0.52", "135 In3Zn 0.978 1.98 1.3 0.76", "136 In2Ga 0.970 2.55 0.2 0.43", "137 Ga2Zn 0.986 2.02 0.3 1.01", "138 In2GaZn 0.980 1.81 1.1 0.80", "139 In2Ga 0.970 2.53 0.3 0.40", "140 InGa2 0.971 2.49 0.4 0.86", "141 GaZn3 0.973 2.44 1.1 0.78", "142 In2Zn 1.018 1.56 0.2 0.31", "143 In4 0.981 1.93 0.8 1.44", "144 In3Ga 0.982 2.16 0.6 0.96", "145 In2GaZn 1.013 1.73 0.7 1.54", "146 InGa2Zn 0.974 2.38 0.5 0.86", "147 In3Zn 1.002 1.70 0.8 0.86", "148 In2Ga2 1.038 1.48 0.6 0.99", "149 InGaZn2 0.968 2.29 0.5 1.34", "150 In3Ga 0.989 1.85 0.6 0.35", "151 InGa2 0.985 1.81 0.3 0.73", "152 In2Ga2 0.981 1.77 0.7 0.82", "153 In4 0.979 2.12 0.6 0.22", "154 Ga2Zn 0.969 2.26 1.1 0.57", "155 In3Zn 0.977 2.13 0.9 0.49", "156 In2GaZn 1.012 1.51 0.5 0.72", "157 In3 0.977 2.18 0.8 0.14", "158 In3Ga 0.979 2.08 1.0 0.60", "159 In4 0.982 1.97 0.3 0.16", "160 In3 1.002 1.64 0.3 0.00", "161 In2Ga 0.979 2.16 0.6 1.22", "162 In2Ga 0.969 2.32 0.3 0.24", "163 InGa2 1.040 1.55 0.8 0.68", "164 In2GaZn 0.977 2.19 0.9 0.36", "165 InGa2Zn 1.015 1.60 0.6 1.54", "166 In2Ga 1.059 1.47 0.3 0.29", "167 InGaZn 0.973 2.40 1.7 0.77", "168 Ga3 0.981 2.46 0.4 1.62", "169 In2GaZn 0.985 1.97 1.3 0.41", "170 In2GaZn 0.972 2.25 0.8 0.66", "171 In2Ga2 0.984 2.14 0.6 0.92", "172 In2Ga 0.996 1.71 0.6 0.61", "173 In2Ga 0.978 2.08 0.7 0.75"], "mean_eV": 0.72, "standard_deviation_eV": 0.38, "mean_by_metals_eV": {"In3": "0.35 at 9 sites", "In2Ga": "0.59 at 13 sites", "InGaZn": "0.59 at 5 sites", "In3Zn": "0.65 at 7 sites", "In4": "0.68 at 9 sites", "InGa2": "0.77 at 13 sites", "In2GaZn": "0.77 at 10 sites", "Ga2Zn": "0.79 at 5 sites", "In3Ga": "0.91 at 9 sites", "In2Ga2": "0.93 at 5 sites", "InGa2Zn": "0.94 at 4 sites", "InGaZn2": "1.31 at 4 sites"}}, "O_on_which_no_minimum_was_kept": {"In2Ga2": 1}, "cell's_gap_eV": {"r²SCAN": 1.42, "HSE06": 2.54, "DD-PBE0": 3.39, "HISS": 3.45, "HSE06, relaxed": 2.6}, "lowest_at_charge_+1": [{"site": "O 160 (In3)", "its_metals_in_the_perfect_film_(and_how_many_O_each_has)": "In at 2.11 Å (6 O), In at 2.16 Å (6 O), In at 2.20 Å (6 O)", "hydrogen_is": "a hydroxyl", "hydrogen": [{"nearest_O_Å": 1.001, "next_O_Å": 1.64, "between_those_O_Å": 2.62, "nearest_O's_metals": "In at 2.19 Å (6 O), In at 2.24 Å (6 O), In at 2.41 Å (6 O)", "Bader_charge_e": 0.61}], "H's_wavenumbers_cm⁻¹": [3004, 1168, 1116], "film's_change": {"furthest_move": "In by 0.29 Å"}, "atoms_within_3.5_Å_xyz": "H 0.00 0.00 0.00; O -0.78 0.55 0.30; O 1.50 -0.65 -0.14; O -0.65 -2.38 -0.05; In 2.06 0.80 1.24; In -0.51 2.28 -1.02; In -2.36 -1.02 0.05; O 0.97 -0.77 2.51; In -0.62 0.58 2.71; O 0.44 1.16 -2.56; In 1.00 -2.41 1.19; O 1.83 2.34 -0.45; Ga -0.40 -2.38 -1.87; O -1.57 -1.10 -2.42; Ga 2.46 -1.28 -1.56; O -2.04 -1.33 2.17; O 0.82 2.19 2.50", "formation_energy_eV": {"r²SCAN": -1.13, "HSE06": -0.97, "DD-PBE0": -0.61, "HISS": -0.61, "HSE06, relaxed": -0.93}}, {"site": "O 77 (In3Zn)", "its_metals_in_the_perfect_film_(and_how_many_O_each_has)": "Zn at 1.89 Å (4 O), In at 2.19 Å (6 O), In at 2.21 Å (5 O), In at 2.41 Å (6 O)", "hydrogen_is": "a hydroxyl", "hydrogen": [{"nearest_O_Å": 0.978, "next_O_Å": 2.19, "between_those_O_Å": 3.11, "nearest_O's_metals": "In at 2.24 Å (6 O), In at 2.28 Å (5 O), In at 2.49 Å (6 O)", "Bader_charge_e": 0.6}], "H's_wavenumbers_cm⁻¹": [3524, 964, 824], "film's_change": {"furthest_move": "Zn by 2.18 Å", "move_over_0.5_Å": "1 Zn and 1 O", "bonds_broken": "2 Zn–O", "bonds_made": "4 Zn–O"}, "atoms_within_3.5_Å_xyz": "H 0.00 0.00 0.00; O 0.85 -0.34 -0.33; O -2.09 0.65 -0.09; O -0.87 -2.14 1.10; In 0.91 0.06 -2.53; In 0.95 -2.55 0.24; O -0.47 0.93 2.61; In 2.40 1.53 0.22; O 0.76 2.74 0.50; In -2.59 -1.40 0.18; Zn -0.94 -1.03 2.82; O -0.63 1.42 -2.84; O 2.32 1.61 -1.99; In -2.22 2.03 -1.71; In -2.52 1.50 1.89; O 1.38 -1.31 2.93; Ga 0.08 2.71 2.20", "formation_energy_eV": {"r²SCAN": -1.01, "HSE06": -0.82, "DD-PBE0": -0.46, "HISS": -0.45, "HSE06, relaxed": -0.78}}], "lowest_H⁻_at_charge_−1,_from_168_starts": [{"hydrogen_is": "H on metal", "hydrogen": [{"nearest_O_Å": 2.595, "its_metals": "In at 1.79 Å (5 O), In at 1.88 Å (5 O)", "Bader_charge_e": -0.42}], "H's_wavenumbers_cm⁻¹": [1825, 691, 519], "film's_change": {"furthest_move": "O by 1.60 Å", "move_over_0.5_Å": "1 O", "bonds_broken": "2 In–O", "bonds_made": "2 In–O"}, "atoms_within_3.5_Å_xyz": "H 0.00 0.00 0.00; In -1.78 0.02 0.23; In 1.60 0.13 -0.97; O 0.95 0.16 2.41; O 1.51 -1.97 -0.75; O 0.01 0.26 -2.78; O -1.60 1.76 1.50; O -1.95 1.85 -1.30; O -1.90 -1.51 1.83; O 1.40 2.13 -1.70; O 2.97 0.83 0.53; O -2.66 -0.75 -1.48; In 0.13 -1.67 2.67; Ga -0.36 2.19 -2.32", "formation_energy_eV": {"r²SCAN": 0.6, "HSE06": 0.44, "DD-PBE0": 0.05, "HISS": -0.01, "HSE06, relaxed": 0.39}}, {"hydrogen_is": "H on metal", "hydrogen": [{"nearest_O_Å": 2.578, "its_metals": "In at 1.92 Å (5 O), In at 1.94 Å (5 O)", "Bader_charge_e": -0.45}], "H's_wavenumbers_cm⁻¹": [1452, 782, 593], "film's_change": {"furthest_move": "In by 0.35 Å"}, "atoms_within_3.5_Å_xyz": "H 0.00 0.00 0.00; In 1.25 1.42 -0.31; In -1.27 -1.35 -0.57; O -0.20 -2.41 0.90; O -1.44 -0.02 -2.20; O -0.44 2.64 0.30; O -2.34 -0.12 1.50; O 1.38 0.91 -2.33; O 0.59 0.05 2.81; In -2.30 1.75 0.43; Zn 2.20 -0.63 1.85; O 2.96 -0.04 0.09; Ga -1.18 -0.47 2.97; O 2.07 1.96 1.68", "formation_energy_eV": {"r²SCAN": 0.82, "HSE06": 0.68, "DD-PBE0": 0.3, "HISS": 0.28, "HSE06, relaxed": 0.63}}], "level_(+1/−1)_with_H⁻_alone_at_−1,_from_the_conduction_edge_eV": {"r²SCAN": 0.87, "HSE06": 0.71, "DD-PBE0": 0.33, "HISS": 0.3, "HSE06, relaxed": 0.66}, "methods_agree_on_its_sign": true, "lowest_hydroxyls_beside_two_trapped_electrons_at_charge_−1,_from_385_starts": [{"hydrogen_is": "a hydroxyl", "hydrogen": [{"nearest_O_Å": 0.974, "next_O_Å": 2.35, "between_those_O_Å": 2.88, "nearest_O's_metals": "In at 2.25 Å (6 O), In at 2.29 Å (6 O), In at 2.41 Å (6 O)", "Bader_charge_e": 0.53}], "trapped_electrons": {"of_the_highest_filled_level": "In with 5 O has 21% (and gains 0.62 e), In with 5 O has 13% (and gains 0.43 e)", "closest_of_those_metals": "In–In at 2.99 Å, against 3.51 in the perfect film"}, "H's_wavenumbers_cm⁻¹": [3515, 837, 662], "film's_change": {"furthest_move": "O by 1.61 Å", "move_over_0.5_Å": "2 O and 1 In", "bonds_broken": "3 In–O", "bonds_made": "3 In–O"}, "atoms_within_3.5_Å_xyz": "H 0.00 0.00 0.00; O 0.01 -0.06 0.97; O 2.01 0.82 -0.91; In 0.55 0.12 -2.43; In 2.00 1.29 1.12; In -2.25 -0.04 -1.39; In -1.03 -1.99 1.46; In -1.46 1.50 1.79; O -2.41 1.73 -0.07; O 0.67 -2.02 -2.31; O 0.38 2.55 1.83; O -2.76 -1.53 0.26; O -1.64 -0.38 3.01", "formation_energy_eV": {"r²SCAN": 0.29, "HSE06": 0.12, "DD-PBE0": -0.23, "HISS": -0.08, "HSE06, relaxed": 0.08}, "notes": ["Here, in r²SCAN, the highest filled level lies over the conduction edge or within 0.3 eV of it, so in a larger cell the band may take its electrons.", "The film doesn't go back once this form is undone, but in r²SCAN stays 0.53 eV over where it began, which could hide a gain of its own."]}, {"hydrogen_is": "a hydroxyl", "hydrogen": [{"nearest_O_Å": 0.973, "next_O_Å": 1.86, "between_those_O_Å": 2.82, "nearest_O's_metals": "In at 2.19 Å (5 O), In at 2.22 Å (4 O), In at 2.37 Å (5 O)", "Bader_charge_e": 0.57}], "trapped_electrons": {"of_the_highest_filled_level": "In with 3 O has 27% (and gains 0.75 e), In with 4 O has 11% (and gains 0.30 e)", "closest_of_those_metals": "In–In at 2.86 Å, against 3.10 in the perfect film"}, "H's_wavenumbers_cm⁻¹": [3554, 1068, 755], "film's_change": {"furthest_move": "O by 3.32 Å", "move_over_0.5_Å": "3 O and 1 Zn", "bonds_broken": "3 In–O, 1 Ga–O and 1 Zn–O", "bonds_made": "3 In–O and 1 Zn–O"}, "atoms_within_3.5_Å_xyz": "H 0.00 0.00 0.00; O -0.24 0.18 -0.93; O 0.55 0.06 1.78; Ga -1.28 -0.58 2.01; Zn 2.22 -0.79 0.83; O -2.43 -0.20 0.57; O -0.26 -2.52 -0.16; In 1.36 1.63 -1.42; In -1.40 -1.54 -1.64; In -2.13 1.58 -0.66; O -0.38 2.75 -0.60; O 2.89 -0.04 -0.88; Ga 1.12 1.52 2.89", "formation_energy_eV": {"r²SCAN": 0.37, "HSE06": 0.04, "DD-PBE0": -0.34, "HISS": -0.35, "HSE06, relaxed": -0.01}, "notes": ["The film doesn't go back once this form is undone, but in r²SCAN stays 1.32 eV over where it began, which could hide a gain of its own."]}, {"hydrogen_is": "a hydroxyl", "hydrogen": [{"nearest_O_Å": 0.965, "next_O_Å": 2.21, "between_those_O_Å": 2.98, "nearest_O's_metals": "Zn at 2.01 Å (5 O), Zn at 2.08 Å (6 O), Zn at 2.41 Å (6 O)", "Bader_charge_e": 0.57}], "trapped_electrons": {"of_the_highest_filled_level": "In with 4 O has 20% (and gains 0.64 e), In with 4 O has 15% (and gains 0.46 e)", "closest_of_those_metals": "In–In at 2.88 Å, against 3.78 in the perfect film"}, "H's_wavenumbers_cm⁻¹": [3725, 897, 636], "film's_change": {"furthest_move": "O by 1.89 Å", "move_over_0.5_Å": "2 O and 1 In", "bonds_broken": "4 In–O", "bonds_made": "2 In–O and 2 Zn–O"}, "atoms_within_3.5_Å_xyz": "H 0.00 0.00 0.00; O 0.08 0.52 0.81; O -1.65 -0.69 -1.30; O 1.08 1.29 -1.52; Zn 1.70 1.64 0.45; O 0.69 -2.28 -0.89; Zn -0.41 -0.60 2.51; O -1.79 -1.62 1.22; Ga -1.23 -2.40 -0.39; In -2.70 0.10 0.44; In 1.52 -0.54 -2.53; Zn -1.14 2.57 1.08; O 1.13 -1.86 2.21; O -2.38 1.97 -0.49; In -0.79 2.31 -1.95; Ga 1.77 -2.60 0.66; O -2.05 1.09 2.23", "formation_energy_eV": {"r²SCAN": 0.4, "HSE06": 0.18, "DD-PBE0": -0.19, "HISS": -0.06, "HSE06, relaxed": 0.14}, "notes": ["The film doesn't go back once this form is undone, but in r²SCAN stays 2.06 eV over where it began, which could hide a gain of its own."]}], "that_level_with_the_lower_of_H⁻_and_a_hydroxyl_beside_two_trapped_electrons_eV": {"r²SCAN": 0.71, "HSE06": 0.5, "DD-PBE0": 0.13, "HISS": 0.13, "HSE06, relaxed": 0.46}, "methods_agree_on_that_one's_sign": true, "note_on_it": "In r²SCAN it rests on a shallow trap, whose electrons the band may take in a larger cell.", "notes": ["The defect was undone at 38 minima of charge +1, and the film gained under 0.05 eV at each."], "run_times": ["rough r²SCAN relaxations of a search, in our DFT code, 183 runs (174 to 175 atoms): 125 to 3,387 s each on 4 vCPUs (AMD EPYC, Intel Xeon).", "r²SCAN single points at the search's sites, with the search for lower states, in our DFT code, 5 runs (175 atoms): 674 to 7,893 s each on 8 vCPUs (AMD EPYC, Intel Xeon).", "r²SCAN relaxation and single point, in our DFT code, 16 runs (174 to 175 atoms): 172 to 883 s each on 8 vCPUs (AMD EPYC, Intel Xeon).", "single points in HSE06, DD-PBE0, HISS, with the search for lower states, in our DFT code, 18 runs (174 to 175 atoms): 42 to 77 s each on one H100.", "HSE06 relaxation and single point, in our DFT code, 11 runs (174 to 175 atoms): 24 to 34 s each on one H100.", "single points in r²SCAN, HSE06, DD-PBE0, HISS, with the search for lower states, in our DFT code (174 atoms): 135 s on one H100.", "single points in HSE06, with the search for lower states, in our DFT code (174 atoms): 41 s on one H100.", "the whole cell's rough r²SCAN force constants, by finite differences, in our DFT code, 11 runs (175 atoms): 7,026 to 17,670 s each on 4 vCPUs (AMD EPYC, Intel Xeon).", "HSE06 relaxation and single point, in our DFT code, 2 runs (175 atoms): 466 to 591 s each on 16 vCPUs (AMD EPYC).", "r²SCAN saddle search and single point, in our DFT code, 6 runs (175 atoms): 194 to 1,413 s each on 8 vCPUs (AMD EPYC, Intel Xeon).", "HSE06 saddle search and single point, in our DFT code, 5 runs (175 atoms): 32 to 40 s each on one H100.", "HSE06 saddle search and single point, in our DFT code (175 atoms): 936 s on 16 vCPUs (AMD EPYC).", "the whole cell's rough r²SCAN force constants, by finite differences, in our DFT code (175 atoms): 153 s on one H100.", "the molecule H₂ in each method, in our DFT code (2 atoms): 179 s on 8 vCPUs (AMD EPYC).", "r²SCAN force constants by finite differences, in our DFT code, 11 runs (175 atoms): 185 to 1,361 s each on 8 vCPUs (AMD EPYC, Intel Xeon).", "single points in HSE06, DD-PBE0, HISS, with the search for lower states, in our DFT code (175 atoms): 712 s on 16 vCPUs (AMD EPYC)."]}